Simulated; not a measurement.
{"formula": "Li2HgP4O12", "space_group": "P2_1/c", "property": "effective masses", "method": {"name": "r²SCAN without spin–orbit coupling or phonons, as the bare bands' conductivity masses, averaged over each edge's carriers at 300 K", "program": "The DFT code and BoltzTraP2 26.3.1", "known_error": "We have no test on bands as narrow as its holes', whose masses depend strongly on the functional, and whose real carriers often hop as small polarons, while in our tests the electrons' masses of 12 semiconductors were 8% off HSE06's."}, "notes": ["A carrier's mass is the harmonic mean over directions.", "The distance to the next band is the least at one k-point, among the states within 0.1 eV of the edge.", "Spin–orbit coupling on its heavy atoms can change the masses markedly.", "Coordinates of k are in the reciprocal axes of the conventional cell.", "The remaining notes are on the crystal's structure and ground state.", "The gap in r²SCAN is typically 20 to 30% too narrow, by our tests."], "structure": {"cell": {"a": 9.475, "b": 10.011, "c": 9.566, "beta": 92.06}, "sites": [["Li", "4e", 0.1095, 0.1782, 0.0014], ["Li", "4e", 0.3921, 0.1779, -0.0018], ["Hg", "4e", 0.253, 0.6877, 0.5144], ["P", "4e", 0.0361, 0.6061, 0.7947], ["P", "4e", 0.2345, 0.5378, 0.2272], ["P", "4e", 0.2696, 0.0971, 0.3009], ["P", "4e", 0.498, 0.5999, 0.8009], ["O", "4e", 0.0292, 0.7276, 0.884], ["O", "4e", 0.0329, 0.6164, 0.6395], ["O", "4e", 0.0883, 0.0063, 0.6589], ["O", "4e", 0.1714, 0.5249, 0.8502], ["O", "4e", 0.24, 0.5151, 0.3833], ["O", "4e", 0.247, 0.2136, 0.3936], ["O", "4e", 0.2573, 0.114, 0.1462], ["O", "4e", 0.2646, 0.6777, 0.1851], ["O", "4e", 0.34, 0.0627, 0.6578], ["O", "4e", 0.4208, 0.0352, 0.3465], ["O", "4e", 0.4646, 0.7111, 0.8976], ["O", "4e", 0.4806, 0.616, 0.6463]], "relaxed_in": "r²SCAN", "starting_structure": "a measured one from the Crystallography Open Database"}, "values": {"electron_mass_mₑ": 1.1, "electron_masses_by_direction_mₑ": {"at 21° from c": 0.94, "along b": 1.2, "at 21° from the normal to the bc plane": 1.2}, "electron_density_of_states_mass_mₑ": 1.0, "effective_density_of_conduction_states_at_300_K_per_cm3": 2.7e+19, "conduction_bottom_at": "Γ", "distance_to_the_next_conduction_band_eV": 0.32, "hole_mass_mₑ": 13, "hole_masses_by_direction_mₑ": {"along b": 11, "at 20° from [101]": 14, "at 20° from [10−1]": 18}, "hole_density_of_states_mass_mₑ": 14, "effective_density_of_valence_states_at_300_K_per_cm3": 1.3e+21, "valence_top_at": "near k = (0.33, 0.25, −0.28)", "distance_to_the_next_valence_band_eV": 0.0}, "ground_state": {"method": "r²SCAN", "program": "dft", "energy_above_hull_meV_per_atom": 0, "magnetic_order": "none"}, "run_times": {"this_property": ["r²SCAN single point with band energies, 6 runs (76 atoms, 16 k-points): from 12 s (bands at 1 k-point) to 2.4 min (bands at 320 k-points) on 16 vCPUs (AMD EPYC), summing to 8.2 min.", "BoltzTraP2, band interpolation and Boltzmann transport (76 atoms, 18 bands, 297 irreducible k-points): 4 s on 4 vCPUs (Intel Xeon).", "Together these used 2.2 vCPU-hours."]}}